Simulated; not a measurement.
{"formula": "Ca3Fe6Sn2O16", "space_group": "Pm", "property": "Mössbauer parameters", "of": {"nucleus": "119Sn"}, "method": {"name": "r²SCAN", "program": "dft", "known_error": "In our tests its isomer shifts missed 27 measured ones by 0.12 mm/s on average, and its splittings were typically a quarter off, and too large for tin(II)."}, "notes": ["The parameters are for atoms at rest. Velocities are for the γ ray of 23.87 keV. They are calculated without the U, on the structure and in the magnetic order that r²SCAN+U gave. The splitting has the sign of eQVzz, for the excited level's tabulated quadrupole moment Q of −132 mb (Stone, IAEA, INDC(NDS)-0833, 2021). A site's number counts its element's sites in the structure's order.", "The hyperfine field rests on the calculated magnetic order, leaves out its orbital and dipolar parts, and isn't given as a value. At Sb in Pd₂MnSb it was 15% too large (Phys. Rev. C 13, OSTI 7362589).", "The isomer shift is against CaSnO₃ or SnO₂, from the density at the nucleus by a straight line that is fitted to the measured shifts of 27 sites. How well it ranks similar crystals hasn't been tested.", "Spin–orbit coupling is left out, which can move the gradients at and beside Sn. In our tests it moved some heavy elements' by next to nothing, and Bi's in Bi₂Se₃ by over half.", "The gradients are those of the magnetic state, whose order, uneven filling of the orbitals or slight distortion can give a site a gradient or an asymmetry that the structure's symmetry forbids.", "Where the asymmetry is near 1, the signs and Vzz's axis say little.", "The remaining notes are on the crystal's structure and ground state.", "In our tests on oxides, the gap in r²SCAN with a U missed measured ones by 0.5 eV on average, and was about as often too wide as too narrow.", "r²SCAN+U can choose the wrong magnetic order, or give one to a crystal that really has none."], "values": {"sites": {"Sn1": {"isomer_shift_mm_per_s": 0.24, "quadrupole_splitting_mm_per_s": 0.69, "Vzz_1e21_V_per_m2": 7.22, "asymmetry": 0.98, "contact_hyperfine_field_T": null}, "Sn2": {"isomer_shift_mm_per_s": 0.22, "quadrupole_splitting_mm_per_s": 0.69, "Vzz_1e21_V_per_m2": 7.25, "asymmetry": 0.98, "contact_hyperfine_field_T": null}}, "mean_isomer_shift_mm_per_s": 0.23}, "structure": {"cell": {"a": 9.263, "b": 3.077, "c": 10.834, "beta": 90.41}, "sites": [["Ca", "1a", 0, 0, 0], ["Ca", "1a", 0.4966, 0, 0.8161], ["Ca", "1b", 0.5069, 0.5, 0.3109], ["Fe", "1a", 0.3171, 0, 0.0444], ["Fe", "1a", 0.8176, 0, 0.7702], ["Fe", "1b", 0.1576, 0.5, 0.7624], ["Fe", "1b", 0.1839, 0.5, 0.2657], ["Fe", "1b", 0.6661, 0.5, 0.0474], ["Fe", "1b", 0.6969, 0.5, 0.5532], ["Sn", "1a", 0.3267, 0, 0.5524], ["Sn", "1a", 0.8391, 0, 0.267], ["O", "1a", 0.0527, 0, 0.2945], ["O", "1a", 0.1387, 0, 0.6463], ["O", "1a", 0.2293, 0, 0.8769], ["O", "1a", 0.3358, 0, 0.2287], ["O", "1a", 0.5417, 0, 0.4912], ["O", "1a", 0.6356, 0, 0.1822], ["O", "1a", 0.728, 0, 0.9443], ["O", "1a", 0.8161, 0, 0.5941], ["O", "1b", 0.172, 0.5, 0.0807], ["O", "1b", 0.2853, 0.5, 0.4332], ["O", "1b", 0.3757, 0.5, 0.6804], ["O", "1b", 0.4609, 0.5, 0.9954], ["O", "1b", 0.6669, 0.5, 0.7401], ["O", "1b", 0.7678, 0.5, 0.3732], ["O", "1b", 0.8703, 0.5, 0.1334], ["O", "1b", 0.9567, 0.5, 0.8283]], "relaxed_in": "r²SCAN+U (U = 2.5 eV on Fe)", "starting_structure": "a calculated one from the Materials Project"}, "ground_state": {"method": "r²SCAN+U", "program": "dft", "energy_above_hull_meV_per_atom": 68, "magnetic_order": "ferrimagnetic"}, "notes_on_the_results": {"notes": ["At Sn1 the asymmetry is so near 1 that the quadrupole splitting and Vzz have no sign.", "At Sn1 the calculation gives a contact hyperfine field of size 1.9 T.", "At Sn2 the asymmetry is so near 1 that the quadrupole splitting and Vzz have no sign.", "At Sn2 the calculation gives a contact hyperfine field of size 5.7 T.", "By Löwdin's projections, Sn1's valence shell holds 0.83 s and 1.50 p electrons, of which the p orbital along the axis of Vzz holds 0.52 electrons, and the two across it 0.49 each on average; Sn2's valence shell holds 0.82 s and 1.49 p electrons, of which the p orbital along the axis of Vzz holds 0.49 electrons, and the two across it 0.50 each on average. These counts move charge from anions to cations, so they compare only between sites with like neighbours, and to about 0.03 electron. In our tests an imbalance of under 0.2 electron followed the gradient poorly. In a few test crystals an s electron was worth about +3.6 mm/s of shift, and a p electron −0.4."]}, "run_times": {"this_property": ["r²SCAN single point, 2 runs (27 atoms, spin-polarised): 19 s (36 k-points) and 41 s (144 k-points) on 16 vCPUs (AMD EPYC).", "r²SCAN single point with electric field gradients (27 atoms, 144 k-points, spin-polarised): 81 s on 16 vCPUs (AMD EPYC).", "r²SCAN single point (27 atoms, 144 k-points, spin-polarised): 2.0 min on 16 vCPUs (AMD EPYC).", "Together these used 70 vCPU-minutes."]}}